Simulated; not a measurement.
{"material": "CaBi₂ on Ge(110)", "family": "metallic compounds on silicon and germanium", "design": {"semiconductor": "Ge", "face": "(110)", "contact": "CaBi2"}, "name": "CaBi₂ on Ge(110)", "semiconductor": "Ge", "semiconductor_face": "(110)", "contact": "CaBi2", "contact_structure": "relaxed from COD 7226121", "contact_space_group": "Cmcm", "spin": "none, so any magnetic order is left out", "terminating_element": null, "segregated_element": null, "method": "Periodic cells of alternating semiconductor and contact, each with two interfaces and its own orientation of the contact, which takes the strain. The learned potential PET-MAD chose each cell's endings and arrangement. Our DFT code then relaxed all but the semiconductor's middle in r²SCAN (PAW, 480 eV). A barrier joins r²SCAN's Fermi level to the bulk's HSE06 band edges through the electrostatic potential in that middle, with spin–orbit coupling in the valence edge. It and the interface energy are means of the cell's two interfaces. The interface energy is against the bulk semiconductor and the strained contact, whose strain energy is the learned potential's, at the chemical potentials given, which are in the middle of any range that is left free, and against the pure element for any added atoms. That with no reservoir has each cell at the potentials that favour it least, of those that the two crystals allow. A relaxation has settled once its forces are under 0.12 eV/Å and the next step promises under 0.03 eV, or once they are under 0.35 eV/Å and two steps have gained under 0.03 eV.", "check_against_measurements": {"summary": "This method failed its comparison with measurements on such contacts. Against published barriers of 12 compound contacts on Si and Ge, half of them sputtered nitrides and most with one reading, it was 0.30 eV off (root mean square). The difference between two contacts was 0.36 eV off, which is worse than the 0.26 eV of predicting none, and had the right sign in only 7 of 18 pairs that differ by 0.2 eV or more. Three of the nitrides, including the worst miss, had an amorphous layer at the interface, which the calculation lacks, but it fails without them too. SiGe and interface energies are unchecked. So these values are this method's, and aren't known to be a real contact's.", "properties": {}}, "known_limit": "In the comparison with measurements, six of the seven contacts on Ge whose electron barriers were calculated under 0.35 eV measure 0.49 to 0.60 eV. So a low calculated electron barrier on Ge, or a high one for holes, is probably not a real contact's.", "notes": ["every interface is clean and at 0 K; the search lets the outer 3 to 4 Å of each crystal mix, which for a reactive metal can take up most or all of the contact, as that may be only 11 Å thick", "the search is short and can miss the lowest arrangement, and the barriers have no image lowering or band bending", "the k-mesh is shifted to leave out the zone's centre, so states at a band's very edge aren't sampled; a negative barrier means that the Fermi level lies in the band, and its size is rough", "VASP supplied the band edges' small steps from the k-mesh to the true extrema, and the spin–orbit shift"], "caution": "Some of these results are doubtful; see the notes after them.", "electron_barrier_eV": 0.7, "hole_barrier_eV": -0.05, "hse06_band_gap_eV": 0.65, "interface_energy_J_per_m2": 0.25, "interface_energy_with_no_reservoir_J_per_m2": 0.81, "values_are": "means over the cells", "cells_without_a_result": 0, "barrier_standard_error_eV": 0.1, "barrier_standard_error_is": "from the 0.14 eV by which such a contact's cells usually scatter", "chemical_potentials_against_the_elements_eV": {"Ge": 0.0, "Ca": -0.93, "Bi": -0.46}, "cells": [{"contact_face": "(110)", "contact_strains_percent": [-0.7, -6.0], "area_angstrom2": 113.9, "formula": "Bi36Ca26Ge140", "electron_barrier_eV": 0.73, "hole_barrier_eV": -0.08, "interface_energy_J_per_m2": 0.27, "k_mesh": [4, 2, 1], "largest_force_eV_per_angstrom": 0.053, "relaxation_settled": true, "thickest_mixed_layer_angstrom": 0.0, "contact_atoms": 62, "contact_atoms_over_3.6_angstrom_from_the_semiconductors": 46, "structure_from_the_learned_potential": {"lattice_angstrom": [[-8.027, 5.676, 0.0], [-4.013, -11.351, 0.0], [-0.348, 3.083, 44.898]], "species": ["Bi", "Bi", "Bi", "Bi", "Bi", "Bi", "Bi", "Bi", "Ca", "Bi", "Ca", "Ca", "Ca", "Ca", "Ca", "Ca", "Ge", "Ge", "Ge", "Ge", "Ge", "Ge", "Ge", "Ge", "Ge", "Ge", "Ge", "Ge", "Ge", "Ge", "Ge", "Ge", "Ge", "Ge", "Ge", "Ge", "Ge", "Ge", "Ge", "Ge", "Ge", "Ge", "Ge", "Ge", "Ge", "Ge", "Ge", "Ge", "Ge", "Ge", "Ge", "Ge", "Ge", "Ge", "Ge", "Ge", "Ge", "Ge", "Ge", "Ge", "Ge", "Ge", "Ge", "Ge", "Ge", "Ge", "Ge", "Ge", "Ge", "Ge", "Ge", "Ge", "Ge", "Ge", "Ge", "Ge", "Ge", "Ge", "Ge", "Ge", "Ge", "Ge", "Ge", "Ge", "Ge", "Ge", "Ge", "Ge", "Ge", "Ge", "Ge", "Ge", "Ge", "Ge", "Ge", "Ge", "Ge", "Ge", "Ge", "Ge", "Ge", "Ge", "Ge", "Ge", "Ge", "Ge", "Ge", "Ge", "Ge", "Ge", "Ge", "Ge", "Ge", "Ge", "Ge", "Ge", "Ge", "Ge", "Ge", "Ge", "Ge", "Ge", "Ge", "Ge", "Ge", "Ge", "Ge", "Ge", "Ge", "Ge", "Ge", "Ge", "Ge", "Ge", "Ge", "Ge", "Ge", "Ge", "Ge", "Ge", "Ge", "Ge", "Ge", "Ge", "Ge", "Ge", "Ge", "Ge", "Ge", "Ge", "Ge", "Ge", "Ge", "Ge", "Ge", "Ge", "Ca", "Ca", "Ca", "Ca", "Ca", "Ca", "Bi", "Ca", "Bi", "Bi", "Bi", "Bi", "Bi", "Bi", "Bi", "Bi", "Bi", "Bi", "Bi", "Ca", "Ca", "Ca", "Ca", "Ca", "Ca", "Bi", "Bi", "Bi", "Bi", "Bi", "Bi", "Bi", "Bi", "Bi", "Bi", "Bi", "Bi", "Ca", "Ca", "Ca", "Ca", "Ca", "Ca", "Bi", "Bi", "Bi"], "cartesian_positions_angstrom": [[-5.749, 2.16, -19.071], [-9.872, 0.306, -18.983], [-5.864, -7.325, -18.97], [-10.882, -2.643, -18.715], [-6.913, -0.796, -18.45], [-2.902, 1.1, -18.316], [-3.771, -2.069, -17.923], [-7.609, -4.12, -17.596], [-4.495, -5.063, -16.897], [-7.443, 4.99, -16.788], [-7.938, 1.773, -16.62], [-8.41, -7.956, -16.247], [-4.516, -8.983, -16.169], [-9.491, -1.614, -16.018], [-5.92, -1.674, -15.428], [-2.121, -1.457, -15.229], [-2.067, -4.328, -14.297], [-8.04, -5.737, -14.257], [-9.934, -4.052, -14.227], [-6.053, 1.632, -14.201], [-3.983, -6.026, -14.208], [-5.958, -4.382, -14.214], [-7.982, 0.008, -14.077], [-3.948, -11.134, -14.032], [-6.197, -9.737, -14.045], [-4.123, 0.11, -13.998], [-2.031, -2.9, -12.171], [-8.037, 4.27, -12.126], [-5.985, -2.936, -12.125], [-8.041, -6.99, -12.108], [-6.0, 2.876, -12.083], [-9.99, -2.862, -12.066], [-7.978, -1.43, -12.065], [-4.035, -1.417, -12.039], [-3.989, -7.144, -12.04], [-6.066, -8.471, -11.98], [-1.984, -4.257, -10.094], [-0.015, 0.0, -10.078], [-4.004, -5.674, -10.07], [-6.012, 1.443, -10.066], [-7.995, -0.009, -10.056], [-6.024, -4.264, -10.055], [-10.027, -4.255, -10.048], [-8.034, -5.683, -10.038], [-2.025, 1.424, -10.016], [-4.02, -0.014, -10.018], [-1.998, -2.848, -8.054], [-8.025, 4.266, -8.049], [-6.018, 2.836, -8.036], [-6.021, -2.846, -8.038], [-4.007, -7.081, -8.041], [-10.037, -2.843, -8.034], [-8.027, -1.416, -8.034], [-8.025, -7.091, -8.027], [-6.016, -8.51, -8.017], [-4.013, -1.429, -8.017], [-6.02, -4.257, -6.02], [-6.02, 1.419, -6.02], [-2.007, -4.257, -6.02], [-2.007, 1.419, -6.02], [-10.033, -4.257, -6.02], [-4.013, 0.0, -6.02], [-8.027, -5.676, -6.02], [0.0, 0.0, -6.02], [-4.013, -5.676, -6.02], [-8.027, 0.0, -6.02], [-4.013, -1.419, -4.013], [-8.027, -7.095, -4.013], [-8.027, 4.257, -4.013], [-4.013, -7.095, -4.013], [-8.027, -1.419, -4.013], [-6.02, -8.514, -4.013], [-6.02, -2.838, -4.013], [-10.033, -2.838, -4.013], [-2.007, -2.838, -4.013], [-6.02, 2.838, -4.013], [-2.007, 1.419, -2.007], [-6.02, -4.257, -2.007], [-10.033, -4.257, -2.007], [-2.007, -4.257, -2.007], [-6.02, 1.419, -2.007], [-4.013, -5.676, -2.007], [-4.013, 0.0, -2.007], [-8.027, 0.0, -2.007], [0.0, 0.0, -2.007], [-8.027, -5.676, -2.007], [-4.013, -7.095, 0.0], [-4.013, -1.419, 0.0], [-8.027, -1.419, 0.0], [-8.027, 4.257, 0.0], [-8.027, -7.095, 0.0], [-2.007, -2.838, 0.0], [-6.02, -8.514, 0.0], [-6.02, 2.838, 0.0], [-10.033, -2.838, 0.0], [-6.02, -2.838, 0.0], [-2.007, -4.257, 2.007], [-2.007, 1.419, 2.007], [-6.02, 1.419, 2.007], [-10.033, -4.257, 2.007], [-6.02, -4.257, 2.007], [0.0, 0.0, 2.007], [-4.013, -5.676, 2.007], [-8.027, -5.676, 2.007], [-8.027, 0.0, 2.007], [-4.013, 0.0, 2.007], [-8.027, 4.257, 4.013], [-4.013, -7.095, 4.013], [-8.027, -7.095, 4.013], [-8.027, -1.419, 4.013], [-4.013, -1.419, 4.013], [-10.033, -2.838, 4.013], [-2.007, -2.838, 4.013], [-6.02, -2.838, 4.013], [-6.02, 2.838, 4.013], [-6.02, -8.514, 4.013], [-10.033, -4.257, 6.02], [-2.007, -4.257, 6.02], [-6.02, -4.257, 6.02], [-6.02, 1.419, 6.02], [-2.007, 1.419, 6.02], [-8.027, 0.0, 6.02], [0.0, 0.0, 6.02], [-4.013, 0.0, 6.02], [-8.027, -5.676, 6.02], [-4.013, -5.676, 6.02], [-6.003, 2.839, 8.012], [-8.015, -7.087, 8.018], [-4.008, -1.414, 8.026], [-4.037, -7.088, 8.038], [-2.014, -2.838, 8.031], [-6.019, -2.832, 8.036], [-8.037, -1.417, 8.044], [-8.013, 4.263, 8.054], [-6.02, -8.54, 8.053], [-10.05, -2.846, 8.065], [-5.982, 1.372, 9.967], [-8.058, 0.046, 10.018], [-7.997, -5.672, 10.031], [-4.061, -5.664, 10.046], [-2.05, -4.229, 10.053], [-4.001, -0.1, 10.092], [-2.024, 1.375, 10.067], [-6.049, -4.155, 10.111], [-8.009, 5.664, 10.108], [-10.005, -4.192, 10.153], [-7.918, -7.207, 11.98], [-5.84, 2.636, 12.032], [-8.086, 4.04, 12.017], [-4.058, -7.104, 12.056], [-6.081, -2.711, 12.198], [-8.057, -1.072, 12.183], [-5.984, -8.724, 12.179], [-2.102, -3.041, 12.215], [-3.999, -1.359, 12.238], [-9.971, -2.763, 12.28], [-9.922, -5.637, 13.218], [-6.123, -5.419, 13.417], [-2.547, -5.489, 14.002], [-7.53, 1.903, 14.158], [-3.638, 0.877, 14.217], [-4.112, -8.868, 14.603], [-0.591, -0.73, 14.788], [-7.538, -2.029, 14.876], [-4.425, -2.994, 15.579], [-8.271, -5.014, 15.906], [-5.141, 3.163, 16.302], [-5.128, -6.302, 16.437], [-9.19, 1.217, 16.697], [-6.179, 0.232, 16.949], [-10.201, -1.729, 16.963], [-6.309, -9.256, 17.052], [-2.833, -1.249, 17.757], [-6.69, -3.165, 17.931], [-11.022, -5.059, 17.571], [-7.584, 3.173, 18.617], [-3.653, -4.478, 18.722], [-7.607, -6.41, 18.698], [-4.211, -8.202, 19.51], [-4.234, 1.27, 19.539], [-8.233, -0.656, 19.512], [-9.132, -3.863, 20.185], [-0.97, -0.009, 20.286], [-4.863, -1.836, 20.327], [-9.696, -7.179, 21.116], [-1.642, -3.388, 21.136], [-5.658, -5.288, 21.17], [-6.72, -8.177, 21.76], [-6.743, 1.281, 21.71], [-2.734, -6.296, 21.743], [-3.25, -0.152, 22.699], [-7.518, -2.177, 22.55], [-11.415, -4.006, 22.592], [-8.177, 4.186, 23.366], [-4.155, -3.357, 23.37], [-8.156, -5.285, 23.346], [-4.808, -7.191, 24.263], [-4.782, 2.397, 24.181], [-8.737, 0.462, 24.161], [-9.551, -2.765, 25.112], [-1.377, 1.042, 25.289], [-5.7, -0.851, 24.951]]}, "structure_relaxed_in_r2scan": {"lattice_angstrom": [[-8.027, 5.676, 0.0], [-4.013, -11.351, 0.0], [-0.353, 2.996, 44.851]], "species": ["Bi", "Bi", "Bi", "Bi", "Bi", "Bi", "Bi", "Bi", "Ca", "Bi", "Ca", "Ca", "Ca", "Ca", "Ca", "Ca", "Ge", "Ge", "Ge", "Ge", "Ge", "Ge", "Ge", "Ge", "Ge", "Ge", "Ge", "Ge", "Ge", "Ge", "Ge", "Ge", "Ge", "Ge", "Ge", "Ge", "Ge", "Ge", "Ge", "Ge", "Ge", "Ge", "Ge", "Ge", "Ge", "Ge", "Ge", "Ge", "Ge", "Ge", "Ge", "Ge", "Ge", "Ge", "Ge", "Ge", "Ge", "Ge", "Ge", "Ge", "Ge", "Ge", "Ge", "Ge", "Ge", "Ge", "Ge", "Ge", "Ge", "Ge", "Ge", "Ge", "Ge", "Ge", "Ge", "Ge", "Ge", "Ge", "Ge", "Ge", "Ge", "Ge", "Ge", "Ge", "Ge", "Ge", "Ge", "Ge", "Ge", "Ge", "Ge", "Ge", "Ge", "Ge", "Ge", "Ge", "Ge", "Ge", "Ge", "Ge", "Ge", "Ge", "Ge", "Ge", "Ge", "Ge", "Ge", "Ge", "Ge", "Ge", "Ge", "Ge", "Ge", "Ge", "Ge", "Ge", "Ge", "Ge", "Ge", "Ge", "Ge", "Ge", "Ge", "Ge", "Ge", "Ge", "Ge", "Ge", "Ge", "Ge", "Ge", "Ge", "Ge", "Ge", "Ge", "Ge", "Ge", "Ge", "Ge", "Ge", "Ge", "Ge", "Ge", "Ge", "Ge", "Ge", "Ge", "Ge", "Ge", "Ge", "Ge", "Ge", "Ge", "Ge", "Ge", "Ge", "Ca", "Ca", "Ca", "Ca", "Ca", "Ca", "Bi", "Ca", "Bi", "Bi", "Bi", "Bi", "Bi", "Bi", "Bi", "Bi", "Bi", "Bi", "Bi", "Ca", "Ca", "Ca", "Ca", "Ca", "Ca", "Bi", "Bi", "Bi", "Bi", "Bi", "Bi", "Bi", "Bi", "Bi", "Bi", "Bi", "Bi", "Ca", "Ca", "Ca", "Ca", "Ca", "Ca", "Bi", "Bi", "Bi"], "cartesian_positions_angstrom": [[-5.766, 2.18, -18.952], [-9.91, 0.468, -18.847], [-5.869, -7.271, -18.835], [-10.875, -2.535, -18.739], [-7.024, -0.754, -18.481], [-2.821, 1.12, -18.449], [-3.823, -1.978, -18.026], [-7.712, -4.264, -17.618], [-4.474, -5.011, -16.8], [-7.158, 5.06, -16.592], [-7.828, 1.755, -16.48], [-8.253, -8.155, -16.094], [-4.449, -8.969, -16.139], [-9.52, -1.552, -15.966], [-5.914, -1.62, -15.395], [-2.102, -1.453, -15.303], [-2.043, -4.303, -14.249], [-8.078, -5.74, -14.256], [-9.968, -4.057, -14.217], [-6.02, 1.561, -14.115], [-3.965, -5.995, -14.162], [-5.98, -4.386, -14.212], [-7.984, 0.004, -14.011], [-4.017, -11.108, -13.928], [-6.215, -9.732, -14.05], [-4.082, 0.068, -13.952], [-2.039, -2.903, -12.133], [-8.054, 4.245, -12.074], [-5.993, -2.946, -12.123], [-8.047, -7.005, -12.094], [-6.006, 2.877, -12.048], [-10.017, -2.872, -12.038], [-7.989, -1.469, -12.032], [-4.032, -1.447, -12.006], [-3.994, -7.143, -12.009], [-6.064, -8.47, -11.968], [-1.99, -4.275, -10.07], [-0.023, 0.006, -10.047], [-4.011, -5.676, -10.046], [-6.021, 1.431, -10.05], [-8.004, -0.016, -10.043], [-6.023, -4.272, -10.043], [-10.031, -4.27, -10.03], [-8.034, -5.679, -10.032], [-2.028, 1.421, -10.009], [-4.026, -0.008, -10.012], [-2.004, -2.848, -8.049], [-8.029, 4.256, -8.036], [-6.022, 2.836, -8.031], [-6.021, -2.843, -8.037], [-4.01, -7.09, -8.03], [-10.04, -2.841, -8.029], [-8.026, -1.423, -8.026], [-8.026, -7.096, -8.026], [-6.021, -8.509, -8.013], [-4.014, -1.429, -8.016], [-6.02, -4.257, -6.02], [-6.02, 1.419, -6.02], [-2.007, -4.257, -6.02], [-2.007, 1.419, -6.02], [-10.033, -4.257, -6.02], [-4.013, 0.0, -6.02], [-8.027, -5.676, -6.02], [0.0, 0.0, -6.02], [-4.013, -5.676, -6.02], [-8.027, 0.0, -6.02], [-4.013, -1.419, -4.013], [-8.027, -7.095, -4.013], [-8.027, 4.257, -4.013], [-4.013, -7.095, -4.013], [-8.027, -1.419, -4.013], [-6.02, -8.514, -4.013], [-6.02, -2.838, -4.013], [-10.033, -2.838, -4.013], [-2.007, -2.838, -4.013], [-6.02, 2.838, -4.013], [-2.007, 1.419, -2.007], [-6.02, -4.257, -2.007], [-10.033, -4.257, -2.007], [-2.007, -4.257, -2.007], [-6.02, 1.419, -2.007], [-4.013, -5.676, -2.007], [-4.013, 0.0, -2.007], [-8.027, 0.0, -2.007], [0.0, 0.0, -2.007], [-8.027, -5.676, -2.007], [-4.013, -7.095, 0.0], [-4.013, -1.419, 0.0], [-8.027, -1.419, 0.0], [-8.027, 4.257, 0.0], [-8.027, -7.095, 0.0], [-2.007, -2.838, 0.0], [-6.02, -8.514, 0.0], [-6.02, 2.838, 0.0], [-10.033, -2.838, 0.0], [-6.02, -2.838, 0.0], [-2.007, -4.257, 2.007], [-2.007, 1.419, 2.007], [-6.02, 1.419, 2.007], [-10.033, -4.257, 2.007], [-6.02, -4.257, 2.007], [0.0, 0.0, 2.007], [-4.013, -5.676, 2.007], [-8.027, -5.676, 2.007], [-8.027, 0.0, 2.007], [-4.013, 0.0, 2.007], [-8.027, 4.257, 4.013], [-4.013, -7.095, 4.013], [-8.027, -7.095, 4.013], [-8.027, -1.419, 4.013], [-4.013, -1.419, 4.013], [-10.033, -2.838, 4.013], [-2.007, -2.838, 4.013], [-6.02, -2.838, 4.013], [-6.02, 2.838, 4.013], [-6.02, -8.514, 4.013], [-10.033, -4.257, 6.02], [-2.007, -4.257, 6.02], [-6.02, -4.257, 6.02], [-6.02, 1.419, 6.02], [-2.007, 1.419, 6.02], [-8.027, 0.0, 6.02], [0.0, 0.0, 6.02], [-4.013, 0.0, 6.02], [-8.027, -5.676, 6.02], [-4.013, -5.676, 6.02], [-6.004, 2.841, 8.012], [-8.014, -7.091, 8.015], [-4.008, -1.417, 8.025], [-4.034, -7.082, 8.034], [-2.01, -2.824, 8.02], [-6.02, -2.824, 8.026], [-8.032, -1.42, 8.032], [-8.008, 4.255, 8.036], [-6.019, -8.528, 8.041], [-10.05, -2.827, 8.046], [-5.981, 1.374, 9.964], [-8.051, 0.046, 9.999], [-8.011, -5.642, 9.999], [-4.052, -5.624, 10.022], [-2.025, -4.221, 10.03], [-3.996, -0.088, 10.085], [-2.024, 1.381, 10.04], [-6.048, -4.145, 10.11], [-8.002, 5.69, 10.063], [-10.005, -4.19, 10.116], [-7.964, -7.156, 11.944], [-5.83, 2.643, 12.043], [-8.027, 4.02, 11.917], [-4.06, -7.096, 12.001], [-6.061, -2.707, 12.199], [-8.081, -1.104, 12.151], [-6.026, -8.65, 12.106], [-2.076, -3.032, 12.208], [-3.966, -1.347, 12.248], [-10.004, -2.796, 12.236], [-9.941, -5.644, 13.314], [-6.13, -5.469, 13.388], [-2.517, -5.54, 13.953], [-7.597, 1.891, 14.132], [-3.794, 1.069, 14.092], [-4.216, -8.836, 14.47], [-0.878, -0.79, 14.578], [-7.545, -2.065, 14.791], [-4.321, -2.82, 15.631], [-8.219, -5.088, 16.026], [-5.205, 3.167, 16.442], [-5.014, -6.314, 16.473], [-9.197, 1.142, 16.729], [-6.174, 0.205, 16.831], [-10.152, -1.863, 16.834], [-6.276, -9.245, 16.943], [-2.744, -1.176, 17.746], [-6.634, -3.09, 17.74], [-11.233, -5.192, 16.95], [-7.683, 3.243, 18.65], [-3.663, -4.392, 18.759], [-7.537, -6.458, 18.78], [-4.142, -8.291, 19.379], [-4.29, 1.24, 19.426], [-8.2, -0.664, 19.451], [-9.014, -3.848, 20.346], [-1.046, -0.01, 20.449], [-4.948, -1.825, 20.408], [-9.707, -7.171, 21.187], [-1.656, -3.405, 21.222], [-5.649, -5.335, 21.208], [-6.703, -8.236, 21.655], [-6.748, 1.281, 21.634], [-2.715, -6.327, 21.62], [-3.38, -0.208, 22.498], [-7.444, -2.23, 22.435], [-11.349, -4.046, 22.396], [-8.25, 4.23, 23.462], [-4.197, -3.395, 23.393], [-8.107, -5.296, 23.417], [-4.715, -7.304, 24.191], [-4.858, 2.395, 24.067], [-8.731, 0.33, 24.085], [-9.65, -2.88, 25.098], [-1.17, 1.118, 25.894], [-5.763, -0.976, 25.113]]}}, {"contact_face": "(021)", "contact_strains_percent": [4.9, -6.9], "area_angstrom2": 91.1, "formula": "Bi23Ca19Ge104", "electron_barrier_eV": 0.67, "hole_barrier_eV": -0.02, "interface_energy_J_per_m2": 0.22, "rough_electron_barriers_at_the_semiconductors_upper_and_lower_faces_from_the_field_in_its_middle_eV": [0.62, 0.73], "k_mesh": [4, 4, 1], "largest_force_eV_per_angstrom": 0.043, "relaxation_settled": true, "thickest_mixed_layer_angstrom": 0.0, "contact_atoms": 42, "contact_atoms_over_3.6_angstrom_from_the_semiconductors": 27, "structure_from_the_learned_potential": {"lattice_angstrom": [[8.027, 5.676, 0.0], [-8.027, 5.676, 0.0], [1.106, 1.736, 41.51]], "species": ["Bi", "Bi", "Bi", "Ca", "Bi", "Ca", "Bi", "Ca", "Ca", "Ca", "Ge", "Ge", "Ge", "Ge", "Ge", "Ge", "Ge", "Ge", "Ge", "Ge", "Ge", "Ge", "Ge", "Ge", "Ge", "Ge", "Ge", "Ge", "Ge", "Ge", "Ge", "Ge", "Ge", "Ge", "Ge", "Ge", "Ge", "Ge", "Ge", "Ge", "Ge", "Ge", "Ge", "Ge", "Ge", "Ge", "Ge", "Ge", "Ge", "Ge", "Ge", "Ge", "Ge", "Ge", "Ge", "Ge", "Ge", "Ge", "Ge", "Ge", "Ge", "Ge", "Ge", "Ge", "Ge", "Ge", "Ge", "Ge", "Ge", "Ge", "Ge", "Ge", "Ge", "Ge", "Ge", "Ge", "Ge", "Ge", "Ge", "Ge", "Ge", "Ge", "Ge", "Ge", "Ge", "Ge", "Ge", "Ge", "Ge", "Ge", "Ge", "Ge", "Ge", "Ge", "Ge", "Ge", "Ge", "Ge", "Ge", "Ge", "Ge", "Ge", "Ge", "Ge", "Ge", "Ge", "Ge", "Ge", "Ge", "Ge", "Ge", "Ge", "Ge", "Ge", "Ca", "Ca", "Bi", "Bi", "Ca", "Ca", "Ca", "Bi", "Ca", "Bi", "Bi", "Bi", "Bi", "Bi", "Ca", "Ca", "Ca", "Ca", "Bi", "Bi", "Bi", "Bi", "Bi", "Bi", "Bi", "Bi", "Ca", "Ca", "Ca", "Ca", "Bi", "Bi"], "cartesian_positions_angstrom": [[1.856, 6.172, -16.934], [-2.232, 8.943, -16.522], [-0.416, 0.257, -16.157], [2.667, 3.77, -14.784], [3.075, 7.932, -14.618], [-2.169, 3.93, -14.892], [-3.046, 6.911, -14.053], [-6.005, 5.577, -14.06], [0.08, 7.146, -13.967], [5.725, 5.917, -13.588], [0.071, 4.395, -12.334], [-0.039, 9.974, -12.217], [1.892, 2.639, -12.206], [3.87, 4.23, -12.092], [-1.901, 2.842, -12.159], [-3.859, 4.421, -12.063], [2.116, 8.646, -11.967], [-2.114, 8.51, -11.909], [0.019, 5.63, -10.157], [4.018, 5.664, -10.092], [-0.019, 11.29, -10.084], [1.964, 1.424, -10.078], [2.015, 7.086, -10.043], [-1.991, 1.452, -10.094], [-4.012, 5.722, -9.99], [-1.972, 7.074, -9.949], [0.012, 4.28, -8.072], [1.997, 2.829, -8.049], [4.005, 4.274, -8.049], [2.006, 8.513, -8.033], [-1.99, 2.832, -8.048], [-4.006, 4.253, -8.027], [-0.001, 9.936, -8.027], [-2.005, 8.531, -7.995], [2.007, 7.095, -6.02], [-2.007, 7.095, -6.02], [6.02, 7.095, -6.02], [-6.02, 7.095, -6.02], [-4.013, 5.676, -6.02], [0.0, 0.0, -6.02], [0.0, 5.676, -6.02], [4.013, 5.676, -6.02], [-4.013, 4.257, -4.013], [0.0, 9.932, -4.013], [0.0, 4.257, -4.013], [4.013, 4.257, -4.013], [-2.007, 8.514, -4.013], [2.007, 2.838, -4.013], [2.007, 8.514, -4.013], [-2.007, 2.838, -4.013], [-2.007, 7.095, -2.007], [-6.02, 7.095, -2.007], [2.007, 7.095, -2.007], [6.02, 7.095, -2.007], [-8.027, 5.676, -2.007], [4.013, 5.676, -2.007], [-4.013, 5.676, -2.007], [0.0, 5.676, -2.007], [0.0, 9.932, 0.0], [4.013, 4.257, 0.0], [-4.013, 4.257, 0.0], [0.0, 4.257, 0.0], [2.007, 2.838, 0.0], [-2.007, 2.838, 0.0], [-2.007, 8.514, 0.0], [2.007, 8.514, 0.0], [-6.02, 7.095, 2.007], [6.02, 7.095, 2.007], [-2.007, 7.095, 2.007], [2.007, 7.095, 2.007], [4.013, 5.676, 2.007], [0.0, 5.676, 2.007], [-8.027, 5.676, 2.007], [-4.013, 5.676, 2.007], [4.013, 4.257, 4.013], [0.0, 4.257, 4.013], [0.0, 9.932, 4.013], [-4.013, 4.257, 4.013], [-2.007, 2.838, 4.013], [2.007, 8.514, 4.013], [2.007, 2.838, 4.013], [-2.007, 8.514, 4.013], [6.02, 7.095, 6.02], [2.007, 7.095, 6.02], [-6.02, 7.095, 6.02], [-2.007, 7.095, 6.02], [0.0, 5.676, 6.02], [-4.013, 5.676, 6.02], [4.013, 5.676, 6.02], [0.0, 0.0, 6.02], [-2.0, 2.871, 7.998], [-0.013, 9.922, 8.02], [-4.022, 4.253, 8.033], [4.006, 4.261, 8.021], [2.017, 2.816, 8.052], [1.989, 8.504, 8.041], [0.02, 4.272, 8.063], [-2.015, 8.481, 8.07], [-0.002, 0.065, 9.959], [-2.012, 1.456, 9.985], [3.974, 5.735, 9.985], [-3.996, 5.619, 10.08], [-5.974, 7.083, 10.078], [1.934, 7.164, 10.114], [-1.989, 7.074, 10.121], [0.017, 5.61, 10.152], [-0.208, 10.098, 11.998], [3.964, 4.321, 11.953], [-1.933, 2.668, 12.129], [-4.113, 4.163, 12.129], [0.188, 4.06, 12.16], [-2.066, 8.51, 12.151], [1.755, 8.575, 12.211], [2.191, 2.598, 12.216], [3.665, 6.9, 13.495], [-2.041, 5.815, 13.468], [6.85, 6.126, 14.11], [0.997, 5.009, 14.806], [4.437, 3.829, 14.683], [-6.175, 6.897, 14.926], [0.387, 8.294, 15.044], [-4.496, 4.078, 15.142], [-1.34, 3.19, 16.209], [-3.082, 6.954, 16.414], [-1.619, 9.654, 17.401], [2.421, 6.766, 17.478], [0.504, 1.144, 17.987], [-3.842, 3.732, 18.254], [2.953, 3.444, 18.48], [-1.285, 6.365, 19.022], [1.157, 9.486, 19.342], [5.438, 6.508, 19.335], [-4.64, 6.297, 20.252], [-0.301, 3.313, 19.99], [-2.3, 8.99, 20.546], [1.731, 6.028, 20.443], [-0.388, 11.145, 21.766], [3.592, 8.383, 21.442], [1.844, 2.704, 22.222], [-2.409, 5.538, 22.308], [4.116, 5.075, 22.79], [-0.026, 7.89, 22.914], [-5.515, 5.362, 23.656], [-1.648, 2.457, 23.233], [-3.081, 7.786, 24.35], [1.314, 5.165, 24.496]]}, "structure_relaxed_in_r2scan": {"lattice_angstrom": [[8.027, 5.676, 0.0], [-8.027, 5.676, 0.0], [1.203, 1.984, 41.419]], "species": ["Bi", "Bi", "Bi", "Ca", "Bi", "Ca", "Bi", "Ca", "Ca", "Ca", "Ge", "Ge", "Ge", "Ge", "Ge", "Ge", "Ge", "Ge", "Ge", "Ge", "Ge", "Ge", "Ge", "Ge", "Ge", "Ge", "Ge", "Ge", "Ge", "Ge", "Ge", "Ge", "Ge", "Ge", "Ge", "Ge", "Ge", "Ge", "Ge", "Ge", "Ge", "Ge", "Ge", "Ge", "Ge", "Ge", "Ge", "Ge", "Ge", "Ge", "Ge", "Ge", "Ge", "Ge", "Ge", "Ge", "Ge", "Ge", "Ge", "Ge", "Ge", "Ge", "Ge", "Ge", "Ge", "Ge", "Ge", "Ge", "Ge", "Ge", "Ge", "Ge", "Ge", "Ge", "Ge", "Ge", "Ge", "Ge", "Ge", "Ge", "Ge", "Ge", "Ge", "Ge", "Ge", "Ge", "Ge", "Ge", "Ge", "Ge", "Ge", "Ge", "Ge", "Ge", "Ge", "Ge", "Ge", "Ge", "Ge", "Ge", "Ge", "Ge", "Ge", "Ge", "Ge", "Ge", "Ge", "Ge", "Ge", "Ge", "Ge", "Ge", "Ge", "Ge", "Ca", "Ca", "Bi", "Bi", "Ca", "Ca", "Ca", "Bi", "Ca", "Bi", "Bi", "Bi", "Bi", "Bi", "Ca", "Ca", "Ca", "Ca", "Bi", "Bi", "Bi", "Bi", "Bi", "Bi", "Bi", "Bi", "Ca", "Ca", "Ca", "Ca", "Bi", "Bi"], "cartesian_positions_angstrom": [[1.857, 6.124, -16.937], [-2.26, 8.839, -16.477], [-0.528, 0.201, -16.165], [2.682, 3.802, -14.724], [3.039, 7.865, -14.591], [-2.119, 3.789, -14.899], [-3.092, 6.65, -13.886], [-6.137, 5.624, -14.056], [0.021, 7.115, -13.892], [5.742, 5.916, -13.477], [0.089, 4.403, -12.295], [-0.059, 9.971, -12.19], [1.874, 2.626, -12.179], [3.845, 4.212, -12.066], [-1.859, 2.852, -12.134], [-3.809, 4.416, -11.974], [2.111, 8.69, -12.0], [-2.138, 8.502, -11.902], [0.031, 5.652, -10.14], [4.013, 5.681, -10.087], [-0.011, 11.289, -10.048], [1.968, 1.422, -10.051], [2.026, 7.118, -10.049], [-1.987, 1.449, -10.078], [-4.001, 5.757, -9.943], [-1.955, 7.086, -9.929], [0.02, 4.285, -8.064], [1.999, 2.838, -8.035], [4.008, 4.276, -8.046], [2.009, 8.527, -8.028], [-1.984, 2.84, -8.037], [-4.003, 4.246, -8.015], [-0.002, 9.934, -8.013], [-2.003, 8.544, -7.983], [2.007, 7.095, -6.02], [-2.007, 7.095, -6.02], [6.02, 7.095, -6.02], [-6.02, 7.095, -6.02], [-4.013, 5.676, -6.02], [0.0, 0.0, -6.02], [0.0, 5.676, -6.02], [4.013, 5.676, -6.02], [-4.013, 4.257, -4.013], [0.0, 9.932, -4.013], [0.0, 4.257, -4.013], [4.013, 4.257, -4.013], [-2.007, 8.514, -4.013], [2.007, 2.838, -4.013], [2.007, 8.514, -4.013], [-2.007, 2.838, -4.013], [-2.007, 7.095, -2.007], [-6.02, 7.095, -2.007], [2.007, 7.095, -2.007], [6.02, 7.095, -2.007], [-8.027, 5.676, -2.007], [4.013, 5.676, -2.007], [-4.013, 5.676, -2.007], [0.0, 5.676, -2.007], [0.0, 9.932, 0.0], [4.013, 4.257, 0.0], [-4.013, 4.257, 0.0], [0.0, 4.257, 0.0], [2.007, 2.838, 0.0], [-2.007, 2.838, 0.0], [-2.007, 8.514, 0.0], [2.007, 8.514, 0.0], [-6.02, 7.095, 2.007], [6.02, 7.095, 2.007], [-2.007, 7.095, 2.007], [2.007, 7.095, 2.007], [4.013, 5.676, 2.007], [0.0, 5.676, 2.007], [-8.027, 5.676, 2.007], [-4.013, 5.676, 2.007], [4.013, 4.257, 4.013], [0.0, 4.257, 4.013], [0.0, 9.932, 4.013], [-4.013, 4.257, 4.013], [-2.007, 2.838, 4.013], [2.007, 8.514, 4.013], [2.007, 2.838, 4.013], [-2.007, 8.514, 4.013], [6.02, 7.095, 6.02], [2.007, 7.095, 6.02], [-6.02, 7.095, 6.02], [-2.007, 7.095, 6.02], [0.0, 5.676, 6.02], [-4.013, 5.676, 6.02], [4.013, 5.676, 6.02], [0.0, 0.0, 6.02], [-2.008, 2.87, 7.989], [-0.019, 9.904, 8.008], [-4.022, 4.239, 8.029], [3.995, 4.266, 8.022], [2.017, 2.817, 8.042], [1.989, 8.501, 8.033], [0.012, 4.252, 8.053], [-2.028, 8.488, 8.06], [-0.012, 0.07, 9.925], [-2.021, 1.439, 9.955], [3.971, 5.712, 10.008], [-4.006, 5.622, 10.069], [-5.988, 7.074, 10.057], [1.919, 7.148, 10.082], [-2.003, 7.074, 10.113], [-0.002, 5.616, 10.124], [-0.228, 10.102, 11.952], [3.949, 4.278, 11.976], [-1.913, 2.688, 12.077], [-4.123, 4.078, 12.085], [0.209, 4.056, 12.115], [-2.062, 8.504, 12.155], [1.708, 8.549, 12.172], [2.178, 2.565, 12.195], [3.627, 6.872, 13.392], [-2.056, 5.798, 13.408], [6.83, 6.218, 14.027], [1.0, 4.957, 14.759], [4.496, 3.859, 14.726], [-6.187, 6.925, 14.934], [0.392, 8.233, 14.999], [-4.53, 4.091, 15.021], [-1.372, 3.204, 16.172], [-3.038, 6.912, 16.41], [-1.554, 9.602, 17.344], [2.474, 6.74, 17.463], [0.446, 1.146, 17.946], [-3.861, 3.688, 18.21], [3.036, 3.376, 18.473], [-1.343, 6.395, 19.098], [1.147, 9.527, 19.316], [5.495, 6.464, 19.301], [-4.81, 6.341, 20.362], [-0.402, 3.352, 19.899], [-2.254, 9.026, 20.599], [1.752, 6.02, 20.426], [-0.341, 11.187, 21.831], [3.61, 8.379, 21.29], [1.828, 2.87, 22.059], [-2.452, 5.602, 22.279], [4.188, 5.149, 22.799], [0.034, 7.925, 22.877], [-5.494, 5.529, 23.71], [-1.672, 2.542, 23.129], [-2.959, 7.886, 24.314], [1.48, 5.399, 24.506]]}}], "notes_on_the_results": {"notes": ["at hole barriers under 0.02 eV the Fermi level is inside r²SCAN's own valence band, whose holes may hold the barrier up", "the search could add or remove atoms at the chemical potentials given, as if from a reservoir, and the interface energy includes what that gained; had the two crystals been their only source, with pure elements left over, the same cells would give 0.81 J/m², or less if those elements reacted in turn"]}, "run_times": ["structure search with the learned potential PET-MAD, 3 runs (146 to 202 atoms): 491 to 632 s each on 16 vCPUs (AMD EPYC).", "r²SCAN relaxation in our DFT code (202 atoms): 375 s on 60 vCPUs (Intel Xeon).", "r²SCAN single point in our DFT code (202 atoms): 650 s on 60 vCPUs (AMD EPYC).", "r²SCAN relaxation in our DFT code (146 atoms): 276 s on 16 vCPUs (AMD EPYC).", "r²SCAN single point in our DFT code (146 atoms): 154 s on 60 vCPUs (AMD EPYC)."]}